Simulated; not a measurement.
{"property": "capture of carriers at a defect's level", "host": "monoclinic HfO₂", "formula": "HfO2", "space_group": "P2_1/c", "defect": "Sn on a site of Hf next to an interstitial O", "symbol": "Sn_Hf–O_i", "level": "(+1/0)", "method": "Every value is calculated by DFT, and not measured, in our plane-wave PAW DFT code. Each is under its method's name: the screened hybrid HSE06; DD-r²SCAN, which is r²SCAN with a share of 1/ε∞ = 0.22 of unscreened exact exchange; the middle-range hybrid HISS; or plain r²SCAN, whose gap is too narrow. The cell has 144 sites, on r²SCAN's lattice, with one mean-value k-point and smooth cutoffs centred on 510 eV (HSE06 and HISS) and 540 eV (DD-r²SCAN and r²SCAN). Each charge's start came from a search of many sites, shapes and spins in r²SCAN and HSE06, on an earlier build. HSE06 relaxed those starts. To find two states that a downhill path joins, one charge's structure is then given the other charge and relaxed. Each method relaxed both states at those spins, and followed each along the line through the minima, with closed shells kept unpolarised. Lower electronic states were searched for at both minima's structures, and not at the other points. The points take a looser SCF tolerance than the default, which moved a test's energy by under 0.2 meV. Where the carrier leaves its orbital on the defect, the difference of the two curves is extended as a straight line. Levels have Kumagai and Oba's correction (Phys. Rev. B 89, 195205), and count from that method's own band edges. The ions beyond the cell are added, as a second vibration that a point charge displaces, to the relaxation energies, Huang–Rhys factors, light, barriers and cross-sections. Cross-sections follow Alkauskas, Yan and Van de Walle (Phys. Rev. B 90, 075202), on each method's anharmonic curves. All take HSE06's electron–phonon coupling with the bands within 26 meV of the edge, uncorrected for the cell's charge, and a point charge's Sommerfeld factor at HSE06's harmonic mean mass. That analysis is by our own code. There is no spin–orbit coupling, dispersion term, vibrational entropy or narrowing of the gap by vibrations.", "lab_check": {"result": "This kind missed most of the marks that were set before it was compared with measurements. Only its levels passed. The figures are HSE06's, mostly for Si, Ge and GaN, and no gate oxide or silicon nitride was checked.", "levels": "Passed in HSE06 and DD-r²SCAN, and missed in the other two. 55 of 57 were found, and missed by 0.13 eV on average (10% of the gap), and by up to 0.67. DD-r²SCAN's missed by 0.13, HISS's by 0.18 and r²SCAN's by 0.28. Differences within a host missed by 0.14 eV, which is 90% of their mean size, though those over 0.2 eV had the right sign in 93% of pairs. The only three in oxides (Ga₂O₃ and ZnO) were all about 0.4 eV too shallow (34 to 71% of their depth). HSE06's gaps of GaN and AlN are 8% too narrow, and the other hybrids' 5 to 16% too wide. Oxides' gaps may be further off.", "relaxation_energies": "Missed. 20 were too large by 0.17 eV on average (53% of the measured mean), as an offset and not a factor, and the other hybrids' were larger still. In GaN about 0.07 eV of that comes from how the measured ones are defined. Changes within a host were good to 28%, and those over 0.1 eV had the right sign in 96% of pairs. Ten phonon energies were 37% too low, largely as they leave out the ions beyond the cell.", "light": "Missed. All 16 energies were too low, by 0.45 eV on average (17%; DD-r²SCAN's missed by 12% and HISS's by 11%) and by up to 1.3 in ZnO, though changes over 0.2 eV within a host all had the right sign. Ten widths in GaN were within 11% on average, but their order was unreliable.", "cross_sections": "Missed badly. 30 of 44 got a value. The 16 that release under three times their relaxation energy were off by a median factor of 10, and by up to 10⁵. The other 14 were off by a median factor of about 6,000, and by up to 10¹⁰ or more, nearly all too low, as were all 7 at attractive centres.", "barriers": "Missed. The cross-sections' own had a value for only 11, which missed by 0.02 eV on average, or as much as their size. Of the 16 classical barriers on the curves, 8 were under 0.1 eV, and the rest were 0.12 to 2.3 eV. So a high barrier or a small cross-section here doesn't show that the real capture is slow."}, "known_error": "A random sample, of 69 levels of 25 defects, was repeated in HSE06 in a cell about twice as large, at one k-point. In gaps over 2 eV the levels moved by 0.3% of the gap on average, the relaxation energies by 1.5% of their mean and the barriers by 5% of theirs. In narrower gaps those were 1.3%, 7% and 27%, the last mostly in a few cases. Cross-sections typically moved under twofold, but at worst by over 10⁵ (in Ge). By the later, fuller set of those repeats, about one in nine distances between the minima, and one in seven Huang–Rhys factors, moved by 10% or more. Searching 26 crossings in all coordinates changed their barriers by about 20% of their mean, and lowered 5 by over 0.1 eV. In a small cell, VASP's HSE06 repeated 172 sums of the two relaxation energies to 0.3% of their mean in the wider gaps, and to 0.5% in the narrower. In one more it ended in another electronic state, and was 55% higher. A barrier that rests on an extended curve is rough. Searching 61 defects again, with three times the random moves, found a lower state at 7 of their 183 stable charges (4%).", "definitions": "Q is the mass-weighted distance along the straight line from the higher charge's minimum (x = 0) to the lower's (x = 1). A charge's relaxation energy is its energy at the other's structure above its own minimum. Its phonon energy is from the cell's curvature along Q about that minimum, and its Huang–Rhys factor counts the phonons in its relaxation. A barrier on the curves is the least classical energy at which the two states meet, with the carrier at its band's edge. Tunnelling or a crossing off the line can make a real activation energy far lower, and a repulsive centre's field adds to it. Marcus's is (released − λ)²/4λ, for the mean relaxation energy λ, where the two are within twofold. A capture is inverted if it releases more than the final charge's relaxation energy. Light's energies are vertical ones, between the level and that band's edge. They're given where they lie in the gap and both charges keep the carrier on the defect, and don't show that it glows. A width is at half height, for a Gaussian. It takes one vibration along the line for all those in the cell, and so is narrower than they would give wherever soft and stiff ones both take part. A cross-section is for direct capture by many phonons alone, into one final structure, and is the coefficient over √(3kT/m), with the density-of-states mass. It leaves out capture through excited or hydrogen-like states, other vibrations, Auger capture and light, so a real one can be far larger. The carrier is taken to be in its band, though many oxides trap holes by themselves. A host's atom between the sites, with an empty site beside it, has sometimes just swung aside by about 1 Å, with its bonds whole. A small v is a vacancy.", "notes_with_values_in_HSE06_unless_they_name_another_method": ["In this host HSE06 traps a hole with no defect, about 0.11 eV from its band's edge. So a defect binds one only by as much as its level is deeper than that.", "Some of these results are doubtful; see the notes after them."], "band_gap_eV": {"HSE06": 5.72, "DD-r²SCAN": 6.58, "HISS": 6.58, "r²SCAN": 4.59}, "level_above_valence_band_eV": {"HSE06": 0.96, "DD-r²SCAN": 1.35, "HISS": 1.4, "r²SCAN": 0.34}, "distance_between_the_minima_u½Å": {"HSE06": 3.1, "DD-r²SCAN": 3.16, "HISS": 3.26, "r²SCAN": 2.82}, "longest_move_of_an_atom_Å": {"HSE06": 0.26, "DD-r²SCAN": 0.26, "HISS": 0.28, "r²SCAN": 0.23}, "part_of_each_relaxation_energy_from_ions_beyond_the_cell_eV": 0.28, "states": [{"charge": 1, "net_spin_μB": 1, "structure_in_HSE06": "One Sn lies on a 7-fold site of Hf, with 7 O at 2.03 to 2.46 Å. One O lies 0.95 Å from a 3-fold site of O, with 1 O at 1.34 Å and 3 Hf at 2.28 to 2.87 Å. Those two atoms are 2.92 Å apart.", "relaxation_is_a_rough_one_from_an_extended_curve_in": "HSE06 and r²SCAN", "relaxation_energy_eV": {"HSE06": 1.22, "DD-r²SCAN": 1.25, "HISS": 1.46, "r²SCAN": 0.92}, "phonon_energy_meV": {"HSE06": 30, "DD-r²SCAN": 31, "HISS": 31, "r²SCAN": 27}, "Huang_Rhys_factor": {"HSE06": 35.0, "DD-r²SCAN": 35.0, "HISS": 41.0, "r²SCAN": 27.0}}, {"charge": 0, "net_spin_μB": 0, "structure_in_HSE06": "One Sn lies on a 7-fold site of Hf, with 7 O at 2.04 to 2.23 Å. One O lies 0.90 Å from a 3-fold site of O, with 1 O at 1.45 Å and 2 Hf at 2.17 to 2.18 Å. Those two atoms are 2.81 Å apart.", "relaxation_energy_eV": {"HSE06": 1.5, "DD-r²SCAN": 1.57, "HISS": 1.71, "r²SCAN": 1.2}, "phonon_energy_meV": {"HSE06": 34, "DD-r²SCAN": 34, "HISS": 36, "r²SCAN": 31}, "Huang_Rhys_factor": {"HSE06": 39.0, "DD-r²SCAN": 41.0, "HISS": 43.0, "r²SCAN": 33.0}}], "electron_capture": {"reaction": "Sn_Hf–O_i(+1) + e⁻ → Sn_Hf–O_i(0)", "centre": "attractive", "energy_released_eV": {"HSE06": 4.76, "DD-r²SCAN": 5.23, "HISS": 5.18, "r²SCAN": 4.25}, "Marcus's_barrier_eV": {"HSE06": 2.13, "DD-r²SCAN": "over 2.5", "HISS": 2.04, "r²SCAN": 2.39}, "emitted_light_eV": {"HSE06": 3.26, "DD-r²SCAN": 3.66, "HISS": 3.47, "r²SCAN": 3.05}, "its_width_at_0_K_eV": {"HSE06": 0.59, "DD-r²SCAN": 0.6, "HISS": 0.61, "r²SCAN": 0.56}, "absorbed_light_that_frees_the_carrier_eV": {"DD-r²SCAN": 6.48}, "doubts_on_the_cross_section": "In HSE06 the capture releases over three times its relaxation energy, where one vibration gives far too little, and other routes usually take over. The coupling along the line is very weak, as it is where symmetry forbids it, so other vibrations, or a band just past the edge, may carry the capture. An attractive centre often captures much faster through its hydrogen-like states.", "direct_multiphonon_cross_section_at_300_K_cm²": {"HSE06": "under 1e-24", "DD-r²SCAN": "under 1e-24", "HISS": "under 1e-24", "r²SCAN": "under 1e-24"}, "in_HSE06": {"coupling_eV_per_u½Å": 0.0031, "coupling_taken_at": "Sn_Hf–O_i(+1)", "Sommerfeld_factor_at_300_K": 10.0}}, "hole_capture": {"reaction": "Sn_Hf–O_i(0) + h⁺ → Sn_Hf–O_i(+1)", "centre": "neutral", "energy_released_eV": {"HSE06": 0.96, "DD-r²SCAN": 1.35, "HISS": 1.4, "r²SCAN": 0.34}, "barrier_rests_on_an_extended_curve_in": "HSE06, DD-r²SCAN and r²SCAN", "barrier_on_the_curves_eV": {"HSE06": 0.02, "DD-r²SCAN": 0.0, "HISS": 0.0}, "Marcus's_barrier_eV": {"HSE06": 0.03, "DD-r²SCAN": 0.0, "HISS": 0.01, "r²SCAN": 0.12}, "emitted_light_eV": {"DD-r²SCAN": 0.1}, "absorbed_light_that_frees_the_carrier_eV": {"HSE06": 2.46, "DD-r²SCAN": 2.92, "HISS": 3.1, "r²SCAN": 1.54}, "doubts_on_the_cross_section": "A value over 1.4e-14 cm² passes what s-wave scattering allows at 300 K, so it only shows that the capture is very fast.", "direct_multiphonon_cross_section_at_300_K_cm²": {"HSE06": 1.8e-14, "DD-r²SCAN": 3.8e-14, "HISS": 3.8e-14, "r²SCAN": 7e-16}, "its_range_among_the_hybrids_in_decades": 0.3, "in_HSE06": {"coupling_eV_per_u½Å": 0.031, "coupling_taken_at": "Sn_Hf–O_i(+1)", "Sommerfeld_factor_at_300_K": 1.0, "coefficient_at_300_K_cm³_per_s": 1.2e-07, "cross_section_cm²": {"150 K": 2.6e-14, "450 K": 1.4e-14}, "its_activation_energy_near_300_K_eV": -0.01}}, "agreement_between_methods": {"the_level_lies": {"in the gap's lower half": "HSE06, DD-r²SCAN, HISS and r²SCAN"}, "the_lower_barrier_on_the_curves_is": {"the hole's": "HSE06, DD-r²SCAN, HISS and r²SCAN"}, "the_electron's_capture_is": {"inverted": "HSE06, DD-r²SCAN, HISS and r²SCAN"}, "the_hole's_capture_is": {"not inverted": "HSE06, HISS and r²SCAN", "inverted": "DD-r²SCAN"}, "range_of_λ_among_the_hybrids_as_percent_of_its_mean": 15}, "atoms_in_HSE06": {"orbital_that_takes_the_carrier": "By Löwdin's projections at x = 0.5 and one k-point, which can make like atoms differ, it has 42% on O1 (mostly p), 24% on O2 (mostly p) and 15% on O9 (mostly p), and 1% on the half of the atoms that is furthest from the defect.", "bonds_and_near_distances_that_change_most_Å_from_+1_to_0": ["O2–Sn1 2.460 → 2.180", "Hf2–O1 2.309 → 2.182", "O2–O1 1.338 → 1.450", "Hf1–O1 2.278 → 2.168", "O11–Hf1 2.080 → 2.157", "Hf2–O12 2.061 → 2.137"], "columns": "atom | place at x = 0, in Å from the defect's middle | move to x = 1, in Å | moments at x = 0 and 1, in μB | Bader charges likewise", "nearest_atoms": ["O1 | 0.25 0.17 1.43 | -0.02 0.00 -0.06 | 0.48 0.00 | -0.40 -0.72", "Sn1 | -0.25 -0.17 -1.43 | 0.02 0.04 0.04 | 0.01 0.00 | 2.61 2.63", "O2 | 0.83 0.93 0.49 | -0.09 0.01 -0.24 | 0.30 0.00 | -0.51 -0.74", "O3 | 0.94 1.36 -2.04 | 0.04 -0.01 -0.09 | 0.01 0.00 | -1.33 -1.33", "O4 | -0.89 -1.57 -2.75 | 0.01 0.02 0.01 | 0.00 0.00 | -1.38 -1.38", "O5 | 1.46 -1.14 -0.94 | -0.01 -0.04 -0.02 | 0.01 0.00 | -1.33 -1.34", "O6 | -1.63 1.00 -0.31 | -0.10 -0.02 -0.02 | 0.00 0.00 | -1.38 -1.38", "O7 | -1.25 -1.62 -0.13 | -0.02 -0.03 -0.01 | 0.01 0.00 | -1.38 -1.38", "O8 | -1.39 0.93 -2.96 | 0.01 0.02 -0.01 | 0.00 0.00 | -1.39 -1.39", "Hf1 | -0.77 2.20 1.40 | 0.08 -0.08 0.01 | 0.00 0.00 | 2.76 2.76", "Hf2 | 2.37 -0.60 0.90 | -0.12 0.05 0.00 | 0.00 0.00 | 2.76 2.77", "O9 | 0.01 1.53 3.31 | -0.05 0.08 0.11 | 0.12 0.00 | -1.30 -1.35", "O10 | 1.17 -2.17 1.54 | 0.00 -0.02 0.01 | 0.01 0.00 | -1.35 -1.35", "O11 | -1.77 3.64 2.52 | 0.01 -0.01 -0.01 | 0.00 0.00 | -1.40 -1.40", "O12 | 3.81 -1.67 -0.10 | -0.03 0.02 0.01 | 0.00 0.00 | -1.40 -1.41", "O13 | 0.64 4.04 4.22 | 0.03 0.05 -0.01 | 0.01 0.00 | -1.35 -1.35"]}, "curves_in_HSE06": {"columns": "x | Q in u½Å | the cell's energy in eV above its own minimum, of Sn_Hf–O_i(+1) | of Sn_Hf–O_i(0). Brackets mark a point that the curve leaves out, as one charge's electrons are changing their state there or before it, and a dash one that wasn't obtained.", "points": ["-1.55 | -4.79 | 2.599 | 7.025", "-1.14 | -3.53 | 1.401 | 5.116", "-0.75 | -2.33 | 0.604 | 3.527", "-0.37 | -1.16 | 0.147 | 2.228", "0.00 | 0.00 | 0.000 | 1.213", "0.25 | 0.77 | 0.063 | 0.694", "0.50 | 1.55 | 0.247 | 0.315", "0.75 | 2.32 | 0.532 | 0.080", "1.00 | 3.10 | (0.871) | 0.000", "1.33 | 4.13 | (1.140) | 0.149", "1.66 | 5.15 | – | 0.612", "1.99 | 6.17 | – | 1.415", "2.32 | 7.19 | – | 2.620"]}, "host_crystal": {"primitive_cell_Å": ["5.1136 0.0000 -0.0068", "0.0000 5.1816 0.0000", "-0.8647 0.0000 5.2237"], "supercell_matrix": [[-1, 2, -1], [1, 2, 1], [2, -1, -1]], "nearest_image_Å": 12.4, "means_over_directions_in_r²SCAN": {"optical_permittivity": 4.55, "static_permittivity": 17.6, "mean_longitudinal_optical_phonon_meV": 83}, "masses_of_one_band_and_valley_in_HSE06": {"electron": {"density_of_states": 1.6, "harmonic_mean": 1.3}, "hole": {"density_of_states": 3.1, "harmonic_mean": 2.7}}}, "notes_on_the_results": {"notes_with_values_in_HSE06_unless_they_name_another_method": ["This Sn_Hf–O_i(+1) lies 0.08 eV above the lowest that was found at that charge, and so is metastable. The level between the two charges' lowest states is at 1.01 eV from the valence band's edge.", "This Sn_Hf–O_i(0) lies 0.03 eV above the lowest that was found at that charge, which is no longer the defect as it's named. The level between the two charges' lowest states is at 1.01 eV from the valence band's edge."]}, "run_times": ["HSE06 relaxation and search for lower electronic states in our DFT code, 4 runs (145 atoms): 29 to 43 s each on one H100.", "HSE06 in our DFT code: both charges' relaxations, the points of both curves, and the searches for lower electronic states (145 atoms): 219 s on one H100.", "HSE06 relaxation of the perfect supercell, and band edges in the primitive cell, in our DFT code (144 atoms): 19 s on one H200.", "HSE06 electron–phonon couplings with the band edges in our DFT code (145 atoms): 178 s on one H100.", "DD-r²SCAN in our DFT code: both charges' relaxations, the points of both curves, and the searches for lower electronic states (145 atoms): 335 s on one H100.", "DD-r²SCAN relaxation of the perfect supercell, and band edges in the primitive cell, in our DFT code (144 atoms): 17 s on one H200.", "HISS in our DFT code: both charges' relaxations, the points of both curves, and the searches for lower electronic states (145 atoms): 290 s on one H100.", "HISS relaxation of the perfect supercell, and band edges in the primitive cell, in our DFT code (144 atoms): 49 s on one H200.", "r²SCAN in our DFT code: both charges' relaxations, the points of both curves, and the searches for lower electronic states (145 atoms): 1,314 s on 32 vCPUs (AMD EPYC 9755).", "r²SCAN relaxation of the perfect supercell, and band edges in the primitive cell, in our DFT code (144 atoms): 20 s on 32 vCPUs (AMD EPYC)."]}